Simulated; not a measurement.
{"formula": "Li5MnN4", "space_group": "Pmmn", "property": "relaxed structure and formation energy", "method": {"name": "r²SCAN", "program": "dft", "known_error": "On compounds other than oxides and halides in our tests, it missed measured formation enthalpies by 0.06 eV per atom and volumes by 1.6% on average. Its competing phases and elements may have used any of our builds. Put on one zero, their energies agreed within 0.13 meV per atom in nine of ten, but about one magnetic run in fifty ended in another state."}, "notes": ["A learned potential took the relaxation's first steps, and DFT finished it. No distortion of lower symmetry was looked for, except any that an order of spins or orbitals brings, so the crystal may be unstable against one.", "The hull is built from a list of measured and predicted phases of these elements, in the same method. Most of those were relaxed by a learned potential and then loosely by DFT, which in a few left the potential's cell as it was.", "In our tests the cohesive energies of 22 transition metals missed by 0.4 eV per atom on average, and a compound carries its elements' errors in proportion.", "A label such as Li1 counts that element's sites, in the structure's order.", "The formation energy is relative to bcc Li, antiferromagnetic δ-Mn (lower in r²SCAN than its usual form) and N₂ molecules.", "Our list of phases has no other structure of this formula, so none was compared.", "The gap in r²SCAN is typically 20 to 30% too narrow, by our tests."], "values": {"formation_energy_eV_per_atom": -0.595, "energy_above_hull_meV_per_atom": 19, "cohesive_energy_eV_per_atom": 3.62, "band_gap_eV": 1.19, "gap_is_direct": true, "least_direct_gap_eV": 1.19, "density_g_per_cm3": 2.47, "volume_Å3_per_atom": 9.78, "magnetic_order": "none", "dimensions_of_bonding": 3, "is_polar": false, "nearest_neighbours_Å": {"Mn–N": 1.69, "Li–N": 2.03}, "neighbours": {"Li1": "4 N (2 at 2.06 and 2 at 2.09 Å) [LiN₄ tetrahedron, angles 105 to 122°]", "Li2": "4 N (1 at 2.03, 2 at 2.05 and 1 at 2.08 Å) [LiN₄, with angles of 83 to 129°]", "Mn": "4 N at 1.69 Å [MnN₄ tetrahedron]", "N1": "1 Mn at 1.69 Å and 5 Li (2 at 2.03, 2 at 2.05 and 1 at 2.06 Å)", "N2": "1 Mn at 1.69 Å and 5 Li (2 at 2.05, 2 at 2.08 and 1 at 2.09 Å)"}, "shortest_distances_of_other_pairs_Å": {"Li–Li": 2.42, "Li–Mn": 2.52}, "lowest_mixture_of_other_formulas": [{"formula": "Li7MnN4", "space_group": "P-43n", "share_of_atoms": 0.72, "formation_energy_eV_per_atom": -0.674}, {"formula": "Li2MnN2", "space_group": "P-3m1", "share_of_atoms": 0.2, "formation_energy_eV_per_atom": -0.636, "structure_is_from": "the Materials Project"}, {"formula": "N2", "space_group": "Pa-3", "share_of_atoms": 0.08, "formation_energy_eV_per_atom": -0.016, "structure_is_from": "the Materials Project"}], "energy_above_that_mixture_meV_per_atom": 19}, "structure": {"origin_choice": 2, "cell": {"a": 6.339, "b": 6.436, "c": 4.796}, "sites": [["Li", "2a", 0.25, 0.25, 0.1828], ["Li", "8g", 0.0072, 0.5482, 0.2563], ["Mn", "2b", 0.25, 0.75, 0.7801], ["N", "4e", 0.25, 0.53, 0.9736], ["N", "4f", 0.5285, 0.25, 0.4145]], "relaxed_in": "r²SCAN", "before_relaxation": {"source": "a guess, made by putting other elements into another crystal's structure, and relaxing or resizing it with learned potentials", "space_group": "Pmmn", "origin_choice": 2, "cell": {"a": 6.396, "b": 6.475, "c": 4.804}, "sites": [["Li", "2a", 0.25, 0.25, 0.1853], ["Li", "8g", 0.0069, 0.5483, 0.2557], ["Mn", "2b", 0.25, 0.75, 0.7805], ["N", "4e", 0.25, 0.5307, 0.9755], ["N", "4f", 0.5293, 0.25, 0.4146]]}}, "notes_on_the_results": {"notes": ["Through its 4 N, Li1 shares edges with 4 Li, and corners with 8 Li (Li–N–Li 93 to 111°) and 4 Mn. Through its 4 N, Li2 shares edges with 3 Li and 1 Mn, and corners with 10 Li (Li–N–Li 79 to 167°) and 2 Mn. Through its 4 N, Mn shares edges with 4 Li, and corners with 12 Li.", "The relaxed crystal is itself among the listed phases, one built by analogy with a form of Li₅ReN₄.", "No moments survive from a start with parallel spins.", "The band gap is direct, at Γ."]}, "run_times": {"relaxation_and_ground_state": ["The learned potential PET-OMat, first guess at the structure, which DFT may not use (20 atoms): 10 s on 4 vCPUs (AMD EPYC).", "r²SCAN single point, 2 runs (20 atoms): 28 s (48 k-points, spin-polarised) and 29 s (200 k-points) on 4 vCPUs (Intel Xeon).", "r²SCAN relaxation (20 atoms, 48 k-points, 6 steps): 21 s on 4 vCPUs (Intel Xeon).", "r²SCAN single point with band energies (20 atoms, 48 k-points, bands at 87 k-points): 10 s on 16 vCPUs (Intel Xeon).", "r²SCAN single point with band energies (20 atoms, 48 k-points, bands at 4 k-points): 16 s on 4 vCPUs (Intel Xeon).", "Together these used 9.6 vCPU-minutes."]}}